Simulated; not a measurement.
{"formula": "V3Ga", "space_group": "Pm-3n", "property": "surface energy and work function", "of": {"face": "(1 1 1)", "termination": "half a plane of Ga, with 3 V at 0.70 Å beneath it as cut"}, "method": {"name": "r²SCAN on a slab", "program": "dft", "known_error": "In our r²SCAN tests on four faces of Fe and Ni, work functions were 0.25 to 1.0 eV too low, and Fe's mean surface energy matched measurement; other magnets' are untested."}, "notes": ["Those differ slightly, which adds to the error of any difference between the runs, and can by itself fail a check.", "The slab was started in the crystal's magnetic order, and no other was tried at the face.", "The surface stress is rough: in our test on one face of a metal, it went from 0.8 to 1.9 N/m with the mesh and the thickness.", "The moments are sizes, for each element's outermost atoms, however deep those lie. Each is within a sphere whose radius is about 0.4 of its atom's shortest bond, so a change in that bond at the face changes the value by that alone.", "The cut leaves half of one plane on each side, and a face that ends in a whole plane can have very different values.", "The cut breaks 37.4 V–V (2.41 to 3.05 Å) and 30.0 V–Ga (2.67 to 2.72 Å) bonds per nm², for the two new faces together.", "The slab is bare and stoichiometric. A learned potential (PET-OMat) chose its cut and starting positions, from which r²SCAN relaxed it. A reconstruction may have been missed, and no other thickness was tried.", "The remaining notes are on the crystal's structure and ground state.", "A real form can lie above another if it is made at high pressure or temperature. DFT can also misrank two forms, as r²SCAN puts rutile above anatase, and hcp Co above bcc.", "r²SCAN can give a metal moments that are too large, or that the real one lacks, and can choose the wrong order."], "caution": "The crystal's structure or ground state is in some doubt; see the notes after the results.", "structure": {"cell": {"a": 4.815}, "sites": [["V", "6c", 0.25, 0, 0.5], ["Ga", "2a", 0, 0, 0]], "relaxed_in": "r²SCAN", "starting_structure": "a calculated one from the Materials Project", "slab": {"atoms": 64, "thickness_A": 11.1, "surface_cell": {"a": 6.78, "b": 11.81, "gamma": 89.5}}}, "values": {"surface_energy_J_per_m2": 2.42, "work_function_eV": 4.03, "tensile_surface_stress_averaged_over_directions_N_per_m": 1.0, "outer_atoms_move_out_from_slab_middle_A": {"Ga": -0.17}, "moment_within_spheres_of_topmost_atoms_μB": {"V": 1.93}, "their_moment_within_spheres_in_the_crystal_μB": {"V": 1.19}}, "ground_state": {"method": "r²SCAN", "program": "dft", "energy_above_hull_meV_per_atom": 29, "magnetic_order": "antiferromagnetic"}, "notes_on_the_results": {"notes": ["Another cut of this face gives 2.42 J/m².", "The remaining notes are on the crystal's structure and ground state.", "The crystal lies 29 meV per atom above another structure of this formula, one from our own calculations in space group Fm-3m.", "In its magnetic order, a distortion strains the crystal by up to 0.8% and shifts atoms by up to 0.05 Å, which is averaged out in the structure that is given."]}, "run_times": {"this_property": ["The learned potential PET-OMat, first guess at the structure, which DFT may not use (8 atoms): 8 s on 4 vCPUs (Intel Xeon).", "The learned potential PET-OMat, screening and relaxations of candidate slabs, 3 runs (at most 96 atoms): from 49 s (1 face) to 2.5 min (8 faces) on 16 vCPUs, summing to 5.1 min.", "r²SCAN relaxation in a fixed cell, 4 runs (spin-polarised, cell with vacuum): from 2.1 min (24 atoms, 48 k-points, 6 steps) to 16 min (64 atoms, 24 k-points, 9 steps) on 16 vCPUs (AMD EPYC), summing to 34 min.", "r²SCAN single point, 12 runs (spin-polarised): from 66 s (8 atoms, 2,016 k-points) to 7.5 min (48 atoms, 48 k-points, cell with vacuum) on 16 vCPUs (AMD EPYC), summing to 45 min.", "r²SCAN single point (64 atoms, 40 k-points, spin-polarised, cell with vacuum): 5.7 min on 32 vCPUs (AMD EPYC).", "r²SCAN relaxation in a fixed cell, 3 runs (spin-polarised, cell with vacuum): from 32 min (24 atoms, 48 k-points, 9 steps) to 4.1 h (64 atoms, 24 k-points, 7 steps) on 16 vCPUs (AMD EPYC), summing to 7.6 h.", "Together these used 147 vCPU-hours.", "These runs were for 7 cuts of its faces together."]}}